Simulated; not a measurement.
{"formula": "FrBi4F13", "space_group": "I-4", "property": "electric field gradients and quadrupole couplings", "method": {"name": "r²SCAN", "program": "dft", "known_error": "In our tests on 74 crystals, 83 quadrupole couplings of various elements lay typically 10% from the measured ones, and within 25% four times in five, though small ones can be far off."}, "notes": ["The gradients are for atoms at rest. Vzz is the tensor's principal value of largest size. A coupling is the size of eQVzz/h, for the isotope's tabulated quadrupole moment Q (Stone, IAEA, INDC(NDS)-0833, 2021, and for Bi arXiv:2503.19488). A site's number counts its element's sites in the structure's order. The gradients are calculated with harder PAW data than usual, which can change the gradients at elements other than Bi by about a tenth.", "Spin–orbit coupling is left out, which can move the gradients at and beside Bi. In our tests it moved some heavy elements' by next to nothing, and Bi's in Bi₂Se₃ by over half.", "The remaining notes are on the crystal's structure and ground state.", "Nearly all the compounds of Fr from which the hull is built are copies of like elements' compounds, so a missing competing phase is likelier than usual.", "Without spin–orbit coupling, the gap in r²SCAN of a compound of Pb, Bi or Po can be far wider than the real one, as it is in PbTe and Bi₂Te₃.", "With spin–orbit coupling a gap in r²SCAN is usually too narrow, so it needn't be nearer the real one than the gap without."], "values": {"sites": {"Fr": {"Vzz_1e21_V_per_m2": -30.9, "asymmetry": 0.0}, "Bi": {"Vzz_1e21_V_per_m2": -36.7, "asymmetry": 0.32, "Vzz_axis": "at 32° to its shortest bond (to F)", "isotope": "209Bi", "quadrupole_coupling_size_MHz": 374, "highest_NQR_line_MHz": 61.9}, "F1": {"Vzz_1e21_V_per_m2": 3.73, "asymmetry": 0.0}, "F2": {"Vzz_1e21_V_per_m2": 6.71, "asymmetry": 0.59}, "F3": {"Vzz_1e21_V_per_m2": 9.09, "asymmetry": 0.26}, "F4": {"Vzz_1e21_V_per_m2": 8.66, "asymmetry": 0.19}}}, "structure": {"cell": {"a": 9.354, "c": 6.636}, "sites": [["Fr", "2a", 0, 0, 0], ["Bi", "8g", 0.0393, 0.3062, 0.4996], ["F", "2c", 0, 0.5, 0.25], ["F", "8g", 0.0575, 0.3604, 0.893], ["F", "8g", 0.0961, 0.8527, 0.6409], ["F", "8g", 0.1171, 0.749, 0.276]], "relaxed_in": "r²SCAN", "starting_structure": "a guess, made by putting other elements into another crystal's structure, with its cell estimated from like compounds, by learned potentials and a fit to DFT's volumes"}, "ground_state": {"method": "r²SCAN", "program": "dft", "energy_above_hull_meV_per_atom": 15, "magnetic_order": "none"}, "notes_on_the_results": {"notes": ["By Löwdin's projections, Bi's p orbital along the axis of Vzz holds 0.47 electrons, and the two across it 0.41 each on average. These counts move charge from anions to cations, so they compare only between sites with like neighbours, and to about 0.03 electron. In our tests an imbalance of under 0.2 electron followed the gradient poorly."]}, "run_times": {"this_property": ["r²SCAN single point with electric field gradients (18 atoms, 160 k-points, 800 eV cutoff): 1.7 min on 4 vCPUs (Intel Xeon).", "r²SCAN single point (18 atoms, 160 k-points): 71 s on 4 vCPUs (Intel Xeon).", "Together these used 12 vCPU-minutes."]}}